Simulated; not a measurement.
{"formula": "YCl3·6H2O", "space_group": "P2/c", "property": "relaxed structure and formation energy", "method": {"name": "r²SCAN+rVV10", "program": "dft", "known_error": "On molecular and organic crystals with hydrogen in our tests, none with a Hubbard U, it put 14 formation energies 0.1 eV per atom below their measured enthalpies, and made volumes 5% too small, on average. Its competing phases and elements may have used any of our builds. Put on one zero, their energies agreed within 0.13 meV per atom in nine of ten, but about one magnetic run in fifty ended in another state."}, "notes": ["A learned potential took the relaxation's first steps, and DFT finished it. No distortion of lower symmetry was looked for, except any that an order of spins or orbitals brings, so the crystal may be unstable against one.", "The hull is built from a list of measured and predicted phases of these elements, in the same method. Most of those were relaxed by a learned potential and then loosely by DFT, which in a few left the potential's cell as it was.", "In our tests the cohesive energies of 22 transition metals missed by 0.4 eV per atom on average, and a compound carries its elements' errors in proportion.", "The formation energy leaves out zero-point energy, which matters with so much hydrogen.", "The cohesive energy is relative to free atoms, and not to free molecules.", "A label such as O1 counts that element's sites, in the structure's order.", "Our list of phases has no other structure of this formula, so none was compared.", "In a crystal of molecules, the gap in r²SCAN+rVV10 was typically 35 to 45% narrower than by G₀W₀ in our tests."], "values": {"formation_energy_eV_per_atom": -1.42, "energy_above_hull_meV_per_atom": 0, "cohesive_energy_eV_per_atom": 3.85, "band_gap_eV": 6.06, "gap_is_direct": true, "least_direct_gap_eV": 6.06, "density_g_per_cm3": 2.14, "volume_Å3_per_atom": 10.69, "magnetic_order": "none", "dimensions_of_bonding": 0, "is_polar": false, "nearest_neighbours_Å": {"O–H": 0.97, "H–Cl": 2.12, "Y–O": 2.33}, "neighbours": {"Y": "6 O (2 at 2.33, 2 at 2.36 and 2 at 2.37 Å) and 2 Cl at 2.76 Å", "O1, O2 and O3": "2 H at 0.97 to 0.98 Å (105° apart) and 1 Y at 2.33 to 2.37 Å", "H1, H2, H3, H5 and H6": "1 O at 0.98 Å, facing 1 Cl at 2.12 to 2.19 Å (O–H···Cl 165 to 177°)", "H4": "1 O at 0.97 Å, facing 1 Cl at 2.27 Å (O–H···Cl 161°)", "Cl1": "4 H (2 at 2.18 and 2 at 2.19 Å)", "Cl2": "3 H (1 at 2.12, 1 at 2.14 and 1 at 2.17 Å) (bonded to other atoms) and 1 Y at 2.76 Å"}, "lowest_mixture_of_other_formulas": [{"formula": "(H3O)Cl·2H2O", "space_group": "Cc", "share_of_atoms": 0.75, "formation_energy_eV_per_atom": -1.036, "structure_is_from": "the Materials Project"}, {"formula": "Y(OH)2Cl", "space_group": "Pnma", "share_of_atoms": 0.204, "formation_energy_eV_per_atom": -2.363, "structure_is_by_analogy": true}, {"formula": "YCl3", "space_group": "Cmcm", "share_of_atoms": 0.045, "formation_energy_eV_per_atom": -2.705, "structure_is_from": "our own calculations"}], "energy_above_that_mixture_meV_per_atom": -36}, "measured": ["Measured: formation enthalpy -2850 kJ/mol for YCl3(H2O)6 (monoclinic).", "Measured: formation enthalpy -691.3 kcal/mol for YCl3(H2O)6 (298.15 K).", "Measured: formation enthalpy -691.3 kcal/mol for YCl3(H2O)6, or -1.363 eV/atom (298.15 K)."], "structure": {"cell": {"a": 7.776, "b": 6.395, "c": 11.876, "beta": 127.18}, "sites": [["Y", "2e", 0, 0.1573, 0.25], ["O", "4g", 0.0531, 0.4222, 0.1398], ["O", "4g", 0.2654, 0.0517, 0.2227], ["O", "4g", 0.3315, 0.308, 0.4359], ["H", "4g", 0.0329, 0.4492, 0.8903], ["H", "4g", 0.1992, 0.4683, 0.1786], ["H", "4g", 0.2474, 0.0911, 0.1363], ["H", "4g", 0.3267, 0.0885, 0.7449], ["H", "4g", 0.37, 0.3437, 0.5285], ["H", "4g", 0.4647, 0.2537, 0.4557], ["Cl", "2f", 0.5, 0.621, 0.25], ["Cl", "4g", 0.2029, 0.163, 0.9441]], "relaxed_in": "r²SCAN+rVV10", "before_relaxation": {"source": "a calculated one from the Materials Project", "space_group": "P2/c", "cell": {"a": 7.784, "b": 6.469, "c": 11.902, "beta": 127.01}, "sites": [["Y", "2e", 0, 0.1562, 0.25], ["O", "4g", 0.0557, 0.4238, 0.144], ["O", "4g", 0.2595, 0.0531, 0.2176], ["O", "4g", 0.331, 0.2985, 0.4381], ["H", "4g", 0.032, 0.45, 0.8862], ["H", "4g", 0.2013, 0.4701, 0.1826], ["H", "4g", 0.2424, 0.0957, 0.1321], ["H", "4g", 0.322, 0.0852, 0.739], ["H", "4g", 0.3675, 0.3349, 0.5299], ["H", "4g", 0.4655, 0.2477, 0.4583], ["Cl", "2f", 0.5, 0.6283, 0.25], ["Cl", "4g", 0.2024, 0.1674, 0.9421]]}}, "notes_on_the_results": {"notes": ["The strongest bonds, judged by their lengths, form separate YO₆H₁₂Cl₂ groups and single Cl atoms, and the shortest contact between those is H–Cl at 2.12 Å. That joins two of one kind of part, and not parts of different kinds. Between atoms other than H it is O–O at 3.06 Å.", "The formation energy is relative to hcp Y (ferromagnetic in r²SCAN+rVV10, unlike the real metal; the moments lower that metal by about 40 meV per Y atom), O₂ molecules, H₂ molecules and Cl₂ molecules.", "The YCl₃ in the mixture lies 29 meV per atom below a measured form, which is in space group C2/m (COD 1528118).", "The relaxed crystal is itself among the listed phases, one from the Materials Project, and the Materials Project or the COD lists a sample in its space group.", "No moments survive from a start with parallel spins.", "The band gap is direct, at Γ. The valence bands are as high at a point near k = (0.4, 0, −0.33), to within 0.01 eV. Here k is in the reciprocal axes of the conventional cell."]}, "run_times": {"relaxation_and_ground_state": ["The learned potential PET-MAD, first guess at the structure, which DFT may not use (44 atoms): 14 s on 4 vCPUs (AMD EPYC).", "r²SCAN+rVV10 single point (44 atoms, 24 k-points, spin-polarised): 7 s on 16 vCPUs (AMD EPYC).", "r²SCAN+rVV10 relaxation, 2 runs (44 atoms): 12 s (90 k-points, 2 steps) and 15 s (24 k-points, 8 steps) on 16 vCPUs (AMD EPYC).", "r²SCAN+rVV10 single point with band energies, 2 runs (44 atoms, 24 k-points): 9 s (bands at 25 k-points) and 18 s (bands at 73 k-points) on 16 vCPUs (AMD EPYC).", "Together these used 17 vCPU-minutes."]}}